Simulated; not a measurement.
{"formula": "La2InSbO7", "space_group": "Imma", "property": "Mössbauer parameters", "of": {"nucleus": "121Sb"}, "method": {"name": "r²SCAN", "program": "dft", "known_error": "In our tests its isomer shifts missed 16 measured ones by 0.5 mm/s on average, and its quadrupole couplings missed 83 measured ones of various elements, three of them Sb's, by 10% in the median."}, "notes": ["The parameters are for atoms at rest. Velocities are for the γ ray of 37.13 keV. The coupling is eQVzz, for the ground level's tabulated quadrupole moment Q of −543 mb (Stone, IAEA, INDC(NDS)-0833, 2021).", "The isomer shift is against InSb, from the density at the nucleus by a straight line that is fitted to the measured shifts of 16 sites. In our tests that line put InSb itself at +0.47 mm/s, and not at zero. How well it ranks similar crystals hasn't been tested.", "Spin–orbit coupling is left out, which can move the gradients at and beside In and Sb. In our tests it moved some heavy elements' by next to nothing, and Bi's in Bi₂Se₃ by over half.", "The remaining notes are on the crystal's structure and ground state.", "The gap in r²SCAN is typically 20 to 30% too narrow, by our tests."], "structure": {"cell": {"a": 7.546, "b": 7.673, "c": 10.758}, "sites": [["La", "4a", 0, 0, 0], ["La", "4c", 0.25, 0.25, 0.25], ["In", "4d", 0.25, 0.25, 0.75], ["Sb", "4b", 0, 0, 0.5], ["O", "4e", 0, 0.25, 0.1271], ["O", "4e", 0, 0.25, 0.4366], ["O", "4e", 0, 0.25, 0.8459], ["O", "16j", 0.1932, 0.0311, 0.6232]], "relaxed_in": "r²SCAN", "starting_structure": "a guess, made by putting other elements into another crystal's structure, and relaxing or resizing it with learned potentials"}, "values": {"sites": {"Sb": {"isomer_shift_mm_per_s": 7.79, "quadrupole_coupling_mm_per_s": -5.32, "Vzz_1e21_V_per_m2": 12.1, "asymmetry": 0.28, "Vzz_axis": "along b"}}}, "ground_state": {"method": "r²SCAN", "program": "dft", "energy_above_hull_meV_per_atom": 0, "magnetic_order": "none"}, "notes_on_the_results": {"notes": ["By Löwdin's projections, Sb's valence shell holds 1.00 s and 1.77 p electrons, of which the p orbital along the axis of Vzz holds 0.58 electrons, and the two across it 0.59 each on average. These counts move charge from anions to cations, so they compare only between sites with like neighbours, and to about 0.03 electron. In our tests an imbalance of under 0.2 electron followed the gradient poorly. In a few test crystals an s electron was worth about −19 mm/s of shift, and a p electron +1."]}, "run_times": {"this_property": ["r²SCAN single point with electric field gradients (22 atoms, 5×5×5 k-mesh): 27 s on 4 vCPUs (AMD EPYC).", "r²SCAN single point (22 atoms, 5×5×5 k-mesh): 39 s on 4 vCPUs (AMD EPYC).", "Together these used 4.4 vCPU-minutes."]}}